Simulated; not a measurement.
{"formula": "Nb4InGaB2", "space_group": "P-6m2", "property": "plasma frequency and Fermi velocity", "method": {"name": "r²SCAN", "program": "The DFT code and BoltzTraP2 26.3.1", "known_error": "In our tests on 28 metals, its plasma frequencies missed the measured ones by 13% in the median and were mostly too high, most of all in the magnets Fe and FeSn, at 1.7 and 2.6 times the measured."}, "notes": ["BoltzTraP2 interpolated the bands from 2030 irreducible k-points. The sums over the Fermi surface are at 300 K, without spin–orbit coupling. The plasma frequency is Drude's, unscreened. All electrons are taken to have one mean free path λ, which isn't calculated. Correlations that make electrons heavier are left out."], "structure": {"cell": {"a": 3.221, "c": 14.09}, "sites": [["Nb", "2g", 0, 0, 0.3482], ["Nb", "2h", "1/3", "2/3", 0.1709], ["In", "1a", 0, 0, 0], ["Ga", "1d", "1/3", "2/3", 0.5], ["B", "2i", "2/3", "1/3", 0.2592]], "relaxed_in": "r²SCAN", "starting_structure": "a calculated one from the Open Quantum Materials Database"}, "values": {"plasma_frequency_eV": 2.95, "rms_fermi_velocity_1e5_m_per_s": 4.32, "resistivity_times_mean_free_path_1e-16_ohm_m2": 27.2, "lowest_plasma_frequency_eV": 2.61, "highest_plasma_frequency_eV": 3.1, "resistivity_times_mean_free_path_along_best_axis_1e-16_ohm_m2": 26.5, "resistivity_times_mean_free_path_along_worst_axis_1e-16_ohm_m2": 28.7}, "ground_state": {"method": "r²SCAN", "program": "dft", "energy_above_hull_meV_per_atom": 89, "magnetic_order": "none"}, "notes_on_the_results": {"notes": ["The plasma frequency is 3.10 eV in the ab plane and 2.61 along c, with a root mean square of 2.95. On their own k-mesh, these sums have 0.28 states per eV and atom at the Fermi level.", "The resistivity times λ is 26.5 × 10⁻¹⁶ Ω m² in the ab plane and 28.7 along c, with a harmonic mean of 27.2."]}, "run_times": {"this_property": ["r²SCAN single point with band energies, 2 runs (8 atoms, 432 k-points): 16 s (bands at 72 k-points) and 17 s (bands at 132 k-points) on 4 vCPUs (AMD EPYC).", "r²SCAN single point with band energies, 7 runs (8 atoms, 432 k-points): from 11 s (bands at 320 k-points) to 32 s (bands at 2,030 k-points) on 16 vCPUs (AMD EPYC), summing to 1.9 min.", "BoltzTraP2, band interpolation and Boltzmann transport, 5 runs (8 atoms, 6 bands): from 4 s (132 irreducible k-points) to 32 s (2,030 irreducible k-points) on 4 vCPUs (Intel Xeon), summing to 56 s.", "Together these used 36 vCPU-minutes."]}}